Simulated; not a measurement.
{"formula": "Y3Cu2Ga3", "space_group": "Cmcm", "property": "optical response and colour of a metal", "method": {"name": "r²SCAN", "program": "dft", "known_error": "In our tests on 21 metals, its reflectance near 633 nm missed the measured one by 4 percentage points in the median, but by 19 to 28 in copper, TiN and AuAl₂, and in an earlier test by 38 in VN."}, "notes": ["The spectrum is that of independent particles, without local fields or spin–orbit coupling. The free electrons' damping isn't calculated, but taken as 0.1 eV. The transitions between bands are smeared by 0.1 eV, and their lifetimes, which would smooth peaks and dips, are left out.", "A reflectance is a flat surface's at normal incidence, and the colour is that of its mirror reflection in daylight. They and ε are means over polarisations. The film is free-standing and has that mean ε, and the sunlight is AM1.5G. The sphere is far smaller than the wavelength, and a value for a range is a mean over photon energy. The dip is the lowest clear local minimum from 390 to 750 nm, and its place is only rough.", "r²SCAN puts the filled d bands of Cu too high, so any transitions from them begin too low, in a true metal by some tenths of an eV.", "The lowest plasmon is taken as the first energy at which ε₁ rises through zero with an ε₂ under 2, or under 5 if that zero is sharp. The strongest peak of energy loss can lie far higher. Over 8 eV ε₁ often grazes zero, so the plasmon can be many eV wide, and another zero could have counted. Its energy hasn't been tested against measurement."], "structure": {"cell": {"a": 4.3, "b": 10.325, "c": 14.449}, "sites": [["Y", "4c", 0, 0.1266, 0.25], ["Y", "8f", 0, 0.4024, 0.1067], ["Cu", "8f", 0, 0.3013, 0.6004], ["Ga", "4c", 0, 0.8331, 0.25], ["Ga", "8f", 0, 0.1154, 0.0395]], "relaxed_in": "r²SCAN", "starting_structure": "a calculated one from the Alexandria database"}, "values": {"unscreened_plasma_energy_of_free_electrons_eV": 3.13, "least_unscreened_plasma_energy_over_polarisations_eV": 2.4, "polarisation_of_plasmon_and_onset": "along a", "lowest_plasmon_eV": 13.71, "interband_onset_eV": null, "reflectance_percent": {"450 nm": 39, "550 nm": 47, "633 nm": 53, "650 nm": 54}, "permittivity_at_633_nm": {"ε1": -3.5, "ε2": 13}, "dip_in_reflectance": {"wavelength_nm": 420, "reflectance_percent": 36}, "interband_ε2": {"0.5 eV": 51, "0.75 eV": 46, "1 eV": 39, "1.25 eV": 30, "1.5 eV": 23, "2 eV": 13, "3 eV": 8.8, "5 eV": 8.0}, "plasmonic_quality_−ε1/ε2_at_633_nm": 0.26, "colour_CIELAB": {"L*": 75, "a*": 1, "b*": 10, "C*": 10}, "sunlight_absorbed_by_an_opaque_piece_percent": 44, "daylight_through_a_10_nm_film_percent": 37, "width_of_hyperbolic_range_eV": 0.0, "absorption_of_a_small_sphere_in_water_um2_per_um3": {"400 to 700 nm": 22, "700 to 1350 nm": 6.0}, "mean_interband_ε2_from_800_to_2500_nm": 37}, "ground_state": {"method": "r²SCAN", "program": "dft", "energy_above_hull_meV_per_atom": 17, "magnetic_order": "none"}, "notes_on_the_results": {"notes": ["The free electrons' plasma energy is 3.13 eV (4.1 along a, 2.6 along b and 2.4 along c). The plasmon is given for light polarised along a, where the crystal conducts best. That polarisation's ε₁ first rises through zero at 2.17 eV, but with an ε₂ of 8.2 that is too damped to count as a plasmon. The lowest zero that is sharp, or has little loss, is the plasmon at 13.71 eV.", "Up to 8 eV, the mean ε₂ of the transitions between bands has a local peak of 11 at 3.9 eV. For light polarised along a, the ε₂ of the transitions between bands is already over 1 at 0.3 eV, the lowest energy that is looked at, so no onset is given. A clear window, in which it stays under 1 just above the plasmon, is looked for only where the plasmon lies under 5 eV.", "At 633 nm, by axis, ε is −1.1 + 11i along a, −4.9 + 16i along b and −4.6 + 14i along c. Depending on the polarisation, it reflects 46% along a, 57% along b and 55% along c, a contrast of 11 points.", "The absorption of a small sphere of it in water has no strong, clear peak between 0.5 and 5 eV, but rises to 64 μm² per μm³ by 5 eV. The sphere's plasmon needs ε₁ near −3.5 and a small ε₂.", "From 0.35 eV to 1.10 eV, ε₁ is negative for one polarisation and positive for another, and that is the widest of several such stretches. But to count as hyperbolic it has to be larger in size than ε₂ in both, and no such range is 0.05 eV wide. Within that stretch it comes nearest at 0.58 eV, where ε is −46 + 38i along a, 18 + 69i along b and 8.5 + 55i along c."]}, "run_times": {"this_property": ["r²SCAN single point with independent-particle optics (16 atoms, 240 k-points, 120-point k-mesh for the optics, 234 bands, k·p interpolation between the k-points): 79 s on 16 vCPUs (AMD EPYC)."]}}